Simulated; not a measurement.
{"formula": "TiCoP", "space_group": "Pnma", "property": "band gap", "method": {"name": "HSE06, without phonons or spin–orbit coupling", "program": "dft", "known_error": "In our tests HSE06 closed several narrow gaps, of up to 0.3 eV, and an optical one of 0.75 eV. A zero can also be false where the real crystal has a lower symmetry."}, "structure": {"cell": {"a": 6.001, "b": 3.532, "c": 6.789}, "sites": [["Ti", "4c", 0.0234, 0.25, 0.1791], ["Co", "4c", 0.1388, 0.25, 0.5627], ["P", "4c", 0.2678, 0.25, 0.8795]], "relaxed_in": "r²SCAN", "starting_structure": "a calculated one from the Materials Project"}, "values": {"band_gap_eV": 0.0}, "ground_state": {"method": "r²SCAN", "program": "dft", "energy_above_hull_meV_per_atom": 0, "band_gap_eV": 0.0, "magnetic_order": "none"}, "notes_on_the_results": {"notes": ["The valence and conduction bands overlap, by at least 0.25 eV."]}, "run_times": {"this_property": ["HSE06 single point with band energies (12 atoms, 108 k-points, bands at 5 k-points): 2.3 min on 16 vCPUs (AMD EPYC)."]}}